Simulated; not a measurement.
{"formula": "V6FeCo", "space_group": "P4/mmm", "property": "electric field gradients and quadrupole couplings", "method": {"name": "r²SCAN", "program": "dft", "known_error": "In our tests on 74 crystals, none a known magnet or with a U, 83 quadrupole couplings lay typically 10% from the measured ones, but small ones can be far off, and in four salts with nearly degenerate d orbitals Fe's Mössbauer splittings were mostly 1.6 to 3 times too large."}, "notes": ["The gradients are for atoms at rest. Vzz is the tensor's principal value of largest size. A coupling is the size of eQVzz/h, for the isotope's tabulated quadrupole moment Q (Stone, IAEA, INDC(NDS)-0833, 2021). A site's number counts its element's sites in the structure's order.", "The gradients are those of the magnetic state, whose order, uneven filling of the orbitals or slight distortion can give a site a gradient or an asymmetry that the structure's symmetry forbids. Where it makes a site's atoms differ, the largest is given. An NQR line leaves out the hyperfine field of that order, which would split it.", "The remaining notes are on the crystal's structure and ground state.", "r²SCAN puts the magnetic metals Cr, Fe and Co too low in energy beside many of their compounds, so one that has been made can seem unstable, most of all where that element is among its competing phases.", "r²SCAN can give a metal moments that are too large, or that the real one lacks, and can choose the wrong order."], "caution": "Some of these results are doubtful; see the notes after them.", "structure": {"cell": {"a": 4.127, "c": 5.838}, "sites": [["V", "1a", 0, 0, 0], ["V", "1d", 0.5, 0.5, 0.5], ["V", "4i", 0, 0.5, 0.2492], ["Fe", "1b", 0, 0, 0.5], ["Co", "1c", 0.5, 0.5, 0]], "relaxed_in": "r²SCAN", "starting_structure": "a calculated one from the Open Quantum Materials Database"}, "values": {"sites": {"V1": {"Vzz_1e21_V_per_m2": -0.87, "asymmetry": 0.0, "Vzz_axis": "along c", "isotope": "51V", "quadrupole_coupling_size_MHz": 1.09, "highest_NQR_line_MHz": 0.234}, "V2": {"Vzz_1e21_V_per_m2": 0.0}, "V3": {"Vzz_1e21_V_per_m2": -0.33, "asymmetry": 0.83, "Vzz_axis": "at right angles to c", "isotope": "51V", "quadrupole_coupling_size_MHz": 0.421, "highest_NQR_line_MHz": 0.084}, "Fe": {"Vzz_1e21_V_per_m2": -0.52, "asymmetry": 0.0}, "Co": {"Vzz_1e21_V_per_m2": -0.57, "asymmetry": 0.0, "isotope": "59Co", "quadrupole_coupling_size_MHz": 5.81, "highest_NQR_line_MHz": 1.25}}}, "ground_state": {"method": "r²SCAN", "program": "dft", "energy_above_hull_meV_per_atom": 55, "magnetic_order": "ferrimagnetic", "kind_of_order_is_decided_in_this_method": false}, "notes_on_the_results": {"notes": ["By Löwdin's projections, V1's d orbitals hold 4.15 electrons, and dxy + dx²−y² − (dxz + dyz)/2 − dz² is −0.01, with z along the axis of Vzz; V3's d orbitals hold 4.00 electrons, and dxy + dx²−y² − (dxz + dyz)/2 − dz² is −0.02, with z along the axis of Vzz. These counts move charge from anions to cations, so they compare only between sites with like neighbours, and to about 0.03 electron. A positive imbalance makes Vzz more positive, but uneven p orbitals, which aren't counted, often outweigh it.", "At V2, Vzz is under 0.005 in size, and is counted as zero.", "At Fe and Co, a coarser mesh of k-points may change the gradient by up to a quarter, or by 0.04 × 10²¹ V/m² where it is small.", "Where the asymmetry is near 1, Vzz's sign and axis say little.", "The remaining notes are on the crystal's structure and ground state.", "Another structure of this formula, one built by analogy with a form of V₆FeNi, in space group Pm-3, lies 51 meV per atom below the crystal.", "The magnetic order is undecided, since the lowest states are too close to rank with confidence."]}, "run_times": {"this_property": ["r²SCAN single point with electric field gradients, 2 runs (8 atoms, spin-polarised): 91 s (1,792 k-points) and 1.7 min (3,920 k-points) on 16 vCPUs (Intel Xeon).", "r²SCAN single point (8 atoms, 864 k-points, spin-polarised): 3.7 min on 4 vCPUs (Intel Xeon).", "Together these used 66 vCPU-minutes."]}}